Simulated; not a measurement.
{"molecule": "MgHCl", "what": "The cross section and rate for the ionisation of chlorohydridomagnesium by electrons, with its polarisability, in the gas", "formula": "HClMg", "about": "Each species is calculated as one molecule in vacuum, in its lowest form found. Molecules are chosen to fill series, and some have never been made.", "series": ["The ions of MHCl, in the gas", "The ions of MgClX, in the gas", "The ions of MgHX, in the gas", "The ions of MgH₂₋ₙClₙ, in the gas"], "method": {"structure": "The lowest form found of the neutral, a singlet, from starts that the learned potential OrbMol-v2 proposed. It was relaxed in ωB97X-D3(BJ), in PySCF.", "cross_section": "The binary-encounter-Bethe (BEB) model of Kim and Rudd (Phys. Rev. A 50, 3954), a formula with no fitted constant, on the binding and kinetic energies of Hartree–Fock orbitals from PySCF 2.15.1. Those are in def2-TZVP. The level with the largest share (96%) of the orbital that ωB97X-D3(BJ)'s ion lacks is moved to ωB97M-V's vertical ionisation energy, as is any that lies above that, and the others keep Hartree–Fock's energies, which are often too deep. The rates depend strongly on those levels, so they're rougher than the peak. It's the total over all the ions that a collision gives, but leaves out excitation followed by autoionisation. Orbitals of like energies are listed together. Atoms beyond Ne have that basis uncontracted, and SBKJC core potentials, after Huo and Kim (Chem. Phys. Lett. 319, 576). Ionisation from those cores is left out.", "on_G₀W₀'s_levels": "The same sum, on ωB97X-D3(BJ)'s orbitals in that basis, with their binding energies from PySCF's G₀W₀ (density-fitted, by analytic continuation), and with no level moved. Each estimates a band of the photoelectron spectrum, without spin–orbit coupling, though beyond about 20 eV a real band often breaks up into satellites. Levels that DFT puts deeper than 40 eV only keep DFT's energies, and are marked so. A level's make-up is Löwdin's, in the free atoms' orbitals.", "dipole_and_polarisability": "ωB97M-V without its VV10 term, in PySCF, with all electrons in x2c-TZVPPall and diffuse functions. The polarisability is the electronic part alone, from the dipole in small static fields."}, "checks_against_measurements": ["On 13 measured peak cross sections of main-group molecules (etchants, CO2 and halides of Si, Ga, Ge and Sn), BEB on Hartree–Fock's levels is off by a mean of 1.54 Å² (20.6%), and it misses the limits that were set beforehand (20% in values, 50% in their differences, and 85% of those with the right sign). Its mean signed error is -9.8%, and its largest is 3.71 Å². Its differences between related molecules are 38% off, and 10 of the 11 that are clearly not zero have the right sign. On those 13, BEB on G₀W₀'s levels is off by 22.7%, and misses the limits too. On 7 more (alcohols, oxides of nitrogen and C2H2), which are too few to judge, the two are off by 12.5% and 20.6%, or 16.1% and 19.5% with a rough value for SiMe4.", "The rates, and the cross sections away from the peak, aren't checked.", "On 240 measured photoelectron bands up to 20 eV, of 50 small closed-shell molecules with no metal (matched in order), G₀W₀ is off by a mean of 0.24 eV (1.6%) and at most 1.0 eV, which passes the limit of 3% that was set beforehand. On 58 measured first bands of closed shells, many with heavy atoms, G₀W₀ is off by a mean of 0.15 eV (1.3%) and at most 0.5 eV, which passes the limit of 3% that was set beforehand. Radicals' aren't checked.", "On 16 measured polarisabilities (of hydrides, halides, three metallocenes and OsO4), ωB97M-V is off by a mean of 0.31 Å³ (3.6%), which passes the limit of 6% that was set beforehand, as do its trends. It had no case like this one, so this counts as unchecked."], "vertical_ionisation_energy_eV": {"ωB97M-V": 10.99, "PBE0-D3(BJ)": 10.69, "r²SCAN-D4": 10.55, "B2GP-PLYP-D3(BJ)": 10.78, "CCSD(T)": 10.89}, "Hartree–Fock_orbitals_[binding_eV,kinetic_eV,electrons]": [[11.2, 11.0, 2, "moved to the ionisation energy"], [11.9, 21.6, 4], [13.2, 19.7, 2], [28.2, 14.3, 2]], "BEB_cross_section_Å²": {"12 eV": 0.182, "15 eV": 1.46, "20 eV": 3.33, "30 eV": 5.33, "50 eV": 6.54, "70 eV": 6.52, "100 eV": 6.02, "200 eV": 4.43, "500 eV": 2.45, "1000 eV": 1.45}, "its_peak": {"eV": 58, "Å²": 6.6}, "BEB_rate_coefficient_for_Maxwellian_electrons_m³_per_s": {"kT = 2 eV": {"value": 1.9e-16, "with_the_methods'_highest_and_lowest_ionisation_energies": [1.9e-16, 2.2e-16]}, "kT = 3 eV": {"value": 1.7e-15, "with_the_methods'_highest_and_lowest_ionisation_energies": [1.7e-15, 1.9e-15]}, "kT = 5 eV": {"value": 1.1e-14, "with_the_methods'_highest_and_lowest_ionisation_energies": [1.1e-14, 1.2e-14]}, "kT = 10 eV": {"value": 5.4e-14, "with_the_methods'_highest_and_lowest_ionisation_energies": [5.4e-14, 5.7e-14]}}, "on_G₀W₀'s_levels": {"G₀W₀_levels_[binding_eV,kinetic_eV,electrons,make-up]": [[11.0, 11.9, 2, "70% H 1s"], [11.5, 21.7, 4, "99% Cl 3p"], [12.8, 19.0, 2, "79% Cl 3p"], [24.0, 14.4, 2, "95% Cl 3s"]], "BEB_cross_section_Å²": {"12 eV": 0.279, "15 eV": 1.67, "20 eV": 3.6, "30 eV": 5.73, "50 eV": 6.96, "70 eV": 6.92, "100 eV": 6.37, "200 eV": 4.67, "500 eV": 2.57, "1000 eV": 1.52}, "its_peak": {"eV": 58, "Å²": 7.01}, "BEB_rate_coefficient_for_Maxwellian_electrons_m³_per_s": {"kT = 2 eV": 2.2e-16, "kT = 3 eV": 1.9e-15, "kT = 5 eV": 1.2e-14, "kT = 10 eV": 5.9e-14}, "agreement": "Its first level, at 10.97 eV, is within 1% of ωB97M-V's vertical ionisation energy without its spin–orbit shift. Its peak is 6% above that on Hartree–Fock's levels, and its rate at kT = 3 eV is 12% above theirs."}, "in_ωB97M-V": {"dipole_moment_D": 1.54, "mean_polarisability_Å³": 6.26}, "atoms_in_ωB97X-D3(BJ)_Å": "Mg 0.000 0.000 0.000; H -1.330 0.509 0.899; Cl 1.724 -0.661 -1.169", "run_times": ["ωB97X-D3(BJ) relaxations of a neutral species, with its vibrations, and its single points in four functionals and with spin–orbit coupling, and its ions at that structure, its Hartree–Fock orbitals and its dipole in small fields, in PySCF (3 atoms): 68 s on 4 vCPUs (AMD EPYC).", "ωB97X-D3(BJ) single points of a neutral and its cation, with the neutral's Hartree–Fock orbitals and G0W0 levels, in PySCF (3 atoms): 18 s on 4 vCPUs (Intel Xeon)."]}